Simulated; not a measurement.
{"formula": "C14H12N2O2", "space_group": "Pc", "property": "effective masses", "method": {"name": "r²SCAN+rVV10 without spin–orbit coupling or phonons, as the bare bands' conductivity masses, averaged over each edge's carriers at 300 K", "program": "The DFT code and BoltzTraP2 26.3.1"}, "notes": ["A carrier's mass is the harmonic mean over directions.", "The distance to the next band is the least at one k-point, among the states within 0.1 eV of the edge.", "A density-of-states mass gives the effective density of states at 300 K, and can lie under the conductivity mass where a band isn't parabolic.", "Values are capped at 50 mₑ. A heavier mass is only rough, and the interpolation's noise can make it far too light.", "Coordinates of k are in the reciprocal axes of the conventional cell.", "The remaining notes are on the crystal's structure and ground state.", "In a crystal of molecules, the gap in r²SCAN+rVV10 was typically 35 to 45% narrower than by G₀W₀ in our tests."], "structure": {"cell": {"a": 7.354, "b": 3.858, "c": 20.517, "beta": 105.45}, "sites": [["C", "2a", 0, 0.0834, 0], ["C", "2a", 0.0406, 0.0217, 0.4403], ["C", "2a", 0.1373, 0.2799, 0.0486], ["C", "2a", 0.2099, 0.357, 0.7138], ["C", "2a", 0.2424, 0.4299, 0.6512], ["C", "2a", 0.3498, 0.1902, 0.7624], ["C", "2a", 0.5151, 0.0964, 0.7462], ["C", "2a", 0.5314, 0.1687, 0.6816], ["C", "2a", 0.5203, 0.3293, 0.4753], ["C", "2a", 0.6971, 0.2108, 0.4634], ["C", "2a", 0.7446, 0.3093, 0.4043], ["C", "2a", 0.8246, 0.009, 0.512], ["C", "2a", 0.9142, 0.2169, 0.3915], ["C", "2a", 0.9658, 0.3303, 0.3288], ["H", "2a", 0.1043, 0.4548, 0.3422], ["H", "2a", 0.0782, 0.438, 0.7232], ["H", "2a", 0.1751, -0.0562, 0.4326], ["H", "2a", 0.2714, 0.3356, 0.0376], ["H", "2a", 0.332, 0.1354, 0.8122], ["H", "2a", 0.4917, 0.2433, 0.5229], ["H", "2a", 0.6274, 0.0361, 0.2824], ["H", "2a", 0.6556, 0.0896, 0.6661], ["H", "2a", 0.6436, 0.5298, 0.8688], ["H", "2a", 0.975, 0.1098, 0.2962], ["H", "2a", 0.8966, 0.2294, 0.095], ["H", "2a", 0.8619, 0.4885, 0.7993], ["O", "2a", 0.4088, 0.4805, 0.9363], ["O", "2a", 0.7826, 0.0906, 0.0682], ["N", "2a", 0.1034, 0.3848, 0.1042], ["N", "2a", 0.3991, 0.3328, 0.6349]], "relaxed_in": "r²SCAN+rVV10", "starting_structure": "a measured one from the Crystallography Open Database"}, "values": {"electron_mass_mₑ": 12, "electron_masses_by_direction_mₑ": {"along b": 6.4, "at 21° from [101]": 12, "at 26° from a": "over 50"}, "electron_density_of_states_mass_mₑ": 8.2, "effective_density_of_conduction_states_at_300_K_per_cm3": 5.8e+20, "conduction_bottom_at": "Γ", "distance_to_the_next_conduction_band_eV": 0.0, "hole_mass_mₑ": 7.3, "hole_masses_by_direction_mₑ": {"along b": 2.8, "normal to the ab plane": 22, "along a": "over 50"}, "hole_density_of_states_mass_mₑ": 6.7, "effective_density_of_valence_states_at_300_K_per_cm3": 4.4e+20, "valence_top_at": "zone-boundary point k = (0.5, 0.5, 0)", "distance_to_the_next_valence_band_eV": 0.0}, "ground_state": {"method": "r²SCAN+rVV10", "program": "dft", "energy_above_hull_meV_per_atom": 219, "magnetic_order": "none"}, "notes_on_the_results": {"notes": ["Electrons, whose edge lies at Γ: 6.37 mₑ along b, 12.5 at 21° from [101] and 56 at 26° from a, with a harmonic mean of 11.7. Their density-of-states mass, with all bands and valleys, is 8.16 mₑ. At the edge's own wavevector, the next band lies 0.05 eV higher. Among the states within 0.1 eV of the edge, that vertical distance falls to zero.", "Holes, whose edge lies at the zone-boundary point k = (0.5, 0.5, 0): 2.80 mₑ along b, 21.8 normal to the ab plane and 100 along a, with a harmonic mean of 7.26. Their density-of-states mass, with all bands and valleys, is 6.70 mₑ. At the edge's own wavevector, the next band lies 0.05 eV lower. Among the states within 0.1 eV of the edge, that vertical distance falls to zero.", "The interpolation failed our checks on a uniform k-mesh of 108 points, so these masses are from one of 264, with any finer points near the band edges.", "The remaining notes are on the crystal's structure and ground state.", "Its volume ends 8% smaller and its cell's b ends 10% shorter than in the measured structure from which it began. The calculation leaves out thermal and zero-point expansion."], "on_the_method": {"known_error": "We have no test on crystals of molecules or on bands as narrow as its electrons' and holes', whose masses depend strongly on the functional, and whose real carriers often hop as small polarons."}}, "run_times": {"this_property": ["r²SCAN+rVV10 single point with band energies, 9 runs (60 atoms, 18 k-points): from 10 s (bands at 35 k-points) to 1.8 min (bands at 320 k-points) on 16 vCPUs, summing to 8.2 min.", "BoltzTraP2, band interpolation and Boltzmann transport, 2 runs (60 atoms, 6 bands): 3 s (137 irreducible k-points) and 5 s (547 irreducible k-points) on 4 vCPUs (Intel Xeon).", "Together these used 2.2 vCPU-hours."]}}